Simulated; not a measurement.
{"formula": "La12Ni2Ir5", "space_group": "C2/m", "property": "plasma frequency and Fermi velocity", "method": {"name": "r²SCAN", "program": "The DFT code and BoltzTraP2 26.3.1", "known_error": "In our tests on 28 metals, its plasma frequencies missed the measured ones by 13% in the median and were mostly too high, most of all in the magnets Fe and FeSn, at 1.7 and 2.6 times the measured."}, "notes": ["BoltzTraP2 interpolated the bands from 6697 irreducible k-points. The sums over the Fermi surface are at 300 K, without spin–orbit coupling. The plasma frequency is Drude's, unscreened. All electrons are taken to have one mean free path λ, which isn't calculated. Correlations that make electrons heavier are left out."], "structure": {"cell": {"a": 16.076, "b": 7.435, "c": 9.68, "beta": 106.68}, "sites": [["La", "4i", 0.0592, 0, 0.7944], ["La", "4i", 0.4945, 0, 0.2027], ["La", "8j", 0.1491, 0.2539, 0.5509], ["La", "8j", 0.1754, 0.2507, 0.1118], ["Ni", "4g", 0, 0.1786, 0], ["Ir", "2c", 0, 0, 0.5], ["Ir", "4i", 0.3025, 0, 0.6503], ["Ir", "4i", 0.3229, 0, 0.1609]], "relaxed_in": "r²SCAN", "starting_structure": "a calculated one from the Alexandria database"}, "values": {"plasma_frequency_eV": 1.79, "rms_fermi_velocity_1e5_m_per_s": 2.14, "resistivity_times_mean_free_path_1e-16_ohm_m2": 35.5, "lowest_plasma_frequency_eV": 1.58, "highest_plasma_frequency_eV": 2.0, "resistivity_times_mean_free_path_along_best_axis_1e-16_ohm_m2": 29.6, "resistivity_times_mean_free_path_along_worst_axis_1e-16_ohm_m2": 42.3}, "ground_state": {"method": "r²SCAN", "program": "dft", "energy_above_hull_meV_per_atom": 37, "magnetic_order": "none"}, "notes_on_the_results": {"notes": ["The plasma frequency is 2.00 eV at 7° from [10−1], 1.77 at 22° from [101] and 1.58 along b, with a root mean square of 1.79. On their own k-mesh, these sums have 0.78 states per eV and atom at the Fermi level.", "The resistivity times λ is 29.6 × 10⁻¹⁶ Ω m² along [10−1], 36.8 at 26° from the normal to the ab plane and 42.3 along b, with a harmonic mean of 35.5."]}, "run_times": {"this_property": ["r²SCAN single point with band energies, 22 runs (19 atoms, 96 k-points): from 68 s (bands at 414 k-points) to 5.5 min (bands at 744 k-points) on 16 vCPUs, summing to 58 min.", "BoltzTraP2, band interpolation and Boltzmann transport, 5 runs (19 atoms, 11 bands): from 3 s (50 irreducible k-points) to 24 s (2,240 irreducible k-points) on 4 vCPUs (AMD EPYC), summing to 38 s.", "BoltzTraP2, band interpolation and Boltzmann transport (19 atoms, 11 bands, 6,697 irreducible k-points): 2.7 min on 32 vCPUs (AMD EPYC).", "Together these used 17 vCPU-hours."]}}